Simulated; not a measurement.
{"film": "amorphous InGaZnO₄ of low density (5.53 g/cm³)", "defect": "one added H", "method": "Plane-wave PAW DFT in VASP 6.6.1, with the potentials In_d, Ga_d_GW, Zn, O and H, at 450 eV, in a periodic amorphous cell of about 72 metal atoms, made self-consistent at the one k-point (¼, ¼, ¼). Each run begins with a rough one in PBEsol, which in a charged cell gives a BRMIX warning, as it starts from neutral atoms. Every run is a single point at a structure that r²SCAN relaxed in our DFT code, in a cell that a learned potential had quenched. A defect's structure is a minimum from a search about one site. It needn't be the lowest there, nor its charge the stable one. The cell has one defect for about 100 O, and a uniform background cancels any charge. Its O are matched to the perfect film's by the least movement, which also names any vacant site, and a distance from the defect is from the nearest of that site and its H. r²SCAN and LAK are meta-GGAs, and HSE06 is a screened hybrid. A shift is a core electron's binding energy, as XPS sees it, less its element's mean in the perfect cell. An initial-state shift has no hole, and is that of the depth of r²SCAN's 1s level, for the metals too. A shift with the hole comes from the cost in total energy of taking an electron from one atom's O 1s, In 3d, Ga 2p or Zn 2p shell and out of the cell, while the valence electrons relax, without spin, and the atoms and the other core electrons are held. That cost less the 1s level's depth is set against its mean over eight O, or two atoms of that metal, drawn at random from the perfect cell, and the difference is added to the initial-state shift. A defect's cell is aligned with the perfect one on the levels of the half of the atoms that lie furthest from the defect. The atoms described are any hydroxyl's O, the nearest metal to any H on metal and, where electrons are trapped, the nearby metal or pair of metals whose spheres gain most s electrons in r²SCAN. Beside an H, those must also match the metals that hold the electrons in our DFT code. If that leaves no O or no metal, the most changed one is added, which is that within 4 Å whose 1s level the defect moves most, up or down. In, Ga and Zn count as bonded to O within 2.65, 2.35 and 2.5 Å, and to H within 2.45, 2.2 and 2.25, and H to O within 1.3.", "film's_making": "The film is modelled by 8 cubic, periodic and stoichiometric cells of 168 atoms, with no surface and no hydrogen of their own. A learned potential cooled each from a melt, at 10 K/ps from 1,900 to 700 K, in a swollen box that it then released, which left it less dense, with wider voids. r²SCAN relaxed the cells to zero pressure, though a cube keeps a shear stress of about 1 GPa, and aged them: it put a vacancy (neutral, and +2) or a proton at each O, or a hydride beside each metal atom, relaxed, undid that and relaxed again, and kept any form that was over 0.04 eV lower with no O–O or metal–metal bond. A wider search can still find lower ones. A sputtered or ALD film isn't made so, and its structure may differ.", "known_errors": "An initial-state shift can have the wrong sign beside a defect: in our first 450 or so defects, r²SCAN's hole added 0.4 to 1.0 eV at a hydroxyl, and took 0.3 to 1.0 eV from a metal with trapped electrons, 0.2 ± 0.1 from a hydride's metal and 0.1 ± 0.2 from an O beside a vacancy. Beside a charged defect that was alone, with no free carriers, the shifts would be roughly 0.2 eV higher for each positive charge and lower for each negative one, which can be 100% of them, and that isn't added. The few drawn atoms leave the zero of the shifts with a hole unsure by about 0.04 eV, or 8% of a shift of 0.5 eV. In five defects' cells, a cutoff of 600 eV or four k-points moved r²SCAN's shifts by at most 0.01 eV, or 2% of their mean size. Between gases, such shifts were within about 5% of those of PySCF with all electrons, though each metal had only two or three gases. No larger cell was tried, and no second code has repeated a film.", "lab_check": "Against hydroxyls' measured O 1s shifts in eight crystalline hydroxides and oxyhydroxides, r²SCAN's were 14% (0.16 eV) off on average, mostly too small, which passes our bar of 25%. LAK's and HSE06's were 12% off. In amorphous InGaZnO₄, ZnGa₂O₄ and ZnAl₂O₄, seven separations of O 1s from a metal's line, less the same in that metal's own oxide, were 92% (0.23 eV) off in r²SCAN, which misses that bar, though the sources themselves scatter by 0.1 to 0.3 eV. The shifts of metal–metal bonds in GaSe and InSe had the right sign and were 33% too small, but are too few for a test. No shift at a vacancy or a hydride was checked.", "series": "XPS shifts: added H atoms in amorphous InGaZnO₄ of low density (5.53 g/cm³)", "cell": {"name": "cell 4, site 130, from a later search", "atoms_with_no_defect": "In24 Ga24 Zn24 O96", "side_Å": 13.16, "film's_density_g/cm³": 5.53}, "charge": "+1", "hydrogen_is": "a hydroxyl", "atoms_within_4_Å_of_the_defect_or_described_below,_by_their_numbers_in_this_cell,_xyz_in_Å": "H 168: 0.00 0.00 0.00; O 76: -0.58 0.53 0.57; O 144: -1.29 -0.46 -1.97; In 5: -2.51 0.04 -0.34; O 116: 0.42 -2.55 -0.20; In 15: 0.34 2.32 1.14; O 138: -2.10 -1.98 0.02; Ga 45: -0.90 -2.26 -1.57; In 21: -0.77 -2.72 1.56; O 92: 1.30 -1.77 2.44; O 79: 0.83 1.41 2.98; In 3: 2.35 -2.46 0.63; O 151: 2.27 2.60 0.46; O 167: -0.67 3.54 -0.21; O 159: 1.14 2.61 -2.37; In 0: 0.19 -0.43 3.71; O 126: -3.45 0.35 1.54; Ga 29: 2.64 2.39 -1.33; O 134: 3.68 -1.07 0.02; O 164: -1.35 -1.67 3.27; O 102: 0.39 -2.53 -2.98; Ga 25: -0.50 3.37 -2.04", "atoms": [{"line": "O 1s of atom 76", "is": "a hydroxyl's O", "neighbours_(and_how_many_O_each_metal_has)": "In at 2.09 Å (5 O), In at 2.18 Å (5 O); H at 0.968 Å", "from_the_defect_Å": 0.97, "in_the_perfect_film": "In at 2.01 Å (5 O), In at 2.08 Å (5 O), In at 2.59 Å (6 O)", "moved_from_there_Å": 0.61, "initial-state_shift_in_r²SCAN_eV": 0.93, "of_which_the_change_from_the_perfect_film_eV": 1.57, "shift_with_the_hole_eV": {"r²SCAN": 1.68, "LAK": 1.85, "HSE06": 1.71}}, {"line": "In 3d of atom 15", "is": "the most changed metal within 4 Å", "neighbours": "O at 2.07, 2.08, 2.09, 2.11 and 2.20 Å; nearest metal In at 2.98 Å", "from_the_defect_Å": 2.6, "in_the_perfect_film": "O at 2.01, 2.08, 2.10, 2.14 and 2.28 Å; nearest metal In at 2.99 Å", "moved_from_there_Å": 0.12, "initial-state_shift_in_r²SCAN_eV": 0.39, "of_which_the_change_from_the_perfect_film_eV": 0.33, "shift_with_the_hole_eV": {"r²SCAN": 0.49, "LAK": 0.48, "HSE06": 0.52}}], "other_atoms_within_4_Å": {"columns": "the atom (and its neighbours), its distance from the defect in Å, its initial-state shift in r²SCAN, and the change in that from the perfect film, in eV", "rows": ["O 144 (In2Ga) 2.40 -0.26 0.07", "In 5 (5 O) 2.53 -0.12 0.32", "O 116 (In2Ga) 2.59 -0.15 0.12", "O 138 (In2GaZn) 2.89 -0.02 0.10", "Ga 45 (5 O) 2.89 -0.33 0.02", "In 21 (6 O) 3.23 -0.04 0.08", "O 92 (In3Ga) 3.29 -0.14 0.03", "O 79 (In4) 3.40 0.28 0.35", "In 3 (5 O) 3.46 0.01 0.03", "O 151 (InGa2) 3.48 0.91 0.07", "O 167 (In2Ga) 3.61 0.21 0.02", "O 159 (InGa2) 3.71 0.36 -0.04", "In 0 (5 O, was 6 O) 3.74 0.40 0.26", "O 126 (In2GaZn) 3.79 0.54 0.24", "Ga 29 (4 O) 3.80 0.15 0.00", "O 134 (InGaZn) 3.83 0.27 0.02", "O 164 (In2Zn) 3.91 -0.11 0.20", "O 102 (InGaZn2) 3.93 -0.15 -0.07", "Ga 25 (4 O) 3.97 0.42 -0.03"]}, "initial-state_shifts_in_r²SCAN_of_the_cell's_95_O_other_than_a_hydroxyl's": {"mean_change_from_the_perfect_film_of_the_12_within_4_Å_eV": 0.09, "greatest_eV": {"here": 0.92, "at_the_same_sites_in_the_perfect_film": 0.95}, "number_over_+0.8_eV": {"here": 4, "at_the_same_sites_in_the_perfect_film": 4}}, "rough_addition_to_the_shifts_beside_the_defect_if_it_were_alone,_with_no_background_or_free_carriers,_as_a_point_charge_in_the_film's_calculated_static_permittivity_eV": 0.23, "mean_seconds_for_one_hole_on_16_vCPUs,_with_the_last_two_starting_from_r²SCAN's_orbitals": {"the start in PBEsol": 472, "r²SCAN": 554, "LAK": 600, "HSE06": 3158}, "run_times": ["r²SCAN ground state, with core levels and field gradients, in VASP, 2 runs (168 to 169 atoms): 605 to 724 s each on 16 vCPUs (AMD EPYC).", "single points with a core hole in r²SCAN, then LAK, then HSE06, in VASP, 2 runs (169 atoms): 4,408 to 5,164 s each on 16 vCPUs (AMD EPYC).", "LAK ground state, with core levels and field gradients, in VASP (169 atoms): 889 s on 16 vCPUs (AMD EPYC).", "HSE06 ground state, with core levels and field gradients, in VASP (169 atoms): 2,835 s on 16 vCPUs (Intel Xeon)."]}